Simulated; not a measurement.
{"formula": "Al2O3", "space_group": "R-3c", "property": "point defect", "of": {"defect": "S on O's site"}, "method": {"name": "DD-RSH-CAM supercell at one k-point, with the atoms relaxed from where r²SCAN left them after a search in PBEsol, and corrected for its size, with r²SCAN's changes of energy in a larger supercell of 190 atoms", "program": "VASP 6.6.1, with our DFT code for the band gap and the permittivities, and pydefect 0.10.1 for the correction", "known_error": "This sort of defect wasn't checked systematically, but donors' levels deeper than 0.1 eV were 0.4 eV from measured ones on average, and anion vacancies' 0.2 eV; those tests had no larger supercell and no relaxation in the hybrid."}, "notes": ["Charges from +4 to −2 were calculated, in a supercell of 80 atoms whose images lie 9.5 Å apart. There, at one mean-value k-point, away from Γ, VASP relaxed 35 defect structures with PBEsol, and then, with r²SCAN, the best at each charge that the defect held. A relaxation stops, often at its first step in the second functional, once it is predicted to gain under 4 meV more in the first or 8 meV in the second, and that gain is counted. One that runs out of steps may have up to 50 meV left. The size correction (after Kumagai and Oba) uses a static permittivity of 9.3 to 11.3 by axis.", "No charge more positive than +4 was calculated, though it may reach one, so a level may be missing. An electron that might trap itself beside it wasn't sought. Only the nearest neighbours are listed, so longer bonds may be left out.", "In our tests on nine oxides of Zn, Cd or main-group metals, DD-RSH-CAM's gap was always wider than the measured one, by 0.7 eV on average. So this gap may be too wide, and levels may lie nearer one edge or both than is given.", "The remaining notes are on the crystal's structure and ground state.", "The gap in r²SCAN is typically 20 to 30% too narrow, by our tests."], "caution": "Some of these results are doubtful; see the notes after them.", "values": {"host_band_gap_eV": 10.05, "stable_charges": [4, 2, 0], "further_charges_may_be_stable": true, "transition_levels": [{"charges": "+4/+2", "above_valence_band_eV": 2.7, "below_conduction_band_eV": 7.35}, {"charges": "+2/0", "above_valence_band_eV": 3.16, "below_conduction_band_eV": 6.89}]}, "structure": {"cell": {"a": 4.759, "c": 12.995}, "sites": [["Al", "12c", 0, 0, 0.1481], ["O", "18e", 0.3064, 0, 0.25]], "relaxed_in": "r²SCAN", "starting_structure": "a measured one from the Crystallography Open Database"}, "ground_state": {"method": "r²SCAN", "program": "our DFT code", "energy_above_hull_meV_per_atom": 0, "magnetic_order": "none"}, "notes_on_the_results": {"notes": ["VASP then relaxed the perfect cell and five of the defect's structures in DD-RSH-CAM, on the same lattice. The perfect cell's atoms hardly moved. The valence-band top is the perfect cell's highest level, moved by r²SCAN's step from its k-point to the true top. The gap of 10.05 eV is DD-RSH-CAM's by our DFT code on r²SCAN's structure, less the 0.01 eV by which relaxing narrowed it at the cell's k-point. DD-RSH-CAM's share of exact exchange falls from 100% at short range to 33% at long range, which is the inverse of the crystal's electronic permittivity, and is half way between at 0.3 Å.", "With r²SCAN, VASP also relaxed the states that are stable or nearly so in a larger supercell, of 190 atoms whose images lie 12.7 Å apart, and corrected them likewise. That changed their energies by −0.01 eV at +4, −0.05 eV at +3, −0.04 eV at +2, −0.07 eV at +1 and −0.08 eV at 0. DD-RSH-CAM wasn't run in that cell, and its energies at those charges are given the same changes.", "As the Fermi level rises through the gap, the defect's charge goes from +4 to +2, then 0. (+4/+2) lies 2.70 eV above the valence-band top and 7.35 eV below the conduction-band bottom. It takes more than one electron at once (negative U), and there the charge +3 lies 0.60 eV higher. (+2/0) lies 3.16 eV above the valence-band top and 6.89 eV below the conduction-band bottom. It takes more than one electron at once (negative U), and there the charge +1 lies 0.16 eV higher. No negative state was found to be stable in the gap.", "Counting from the valence-band top, the study from r²SCAN's energies, in HSE06's gap of 8.1 eV, has (+4/+2) at 1.16 eV; (+2/+1) at 1.66 eV; (+1/0) at 2.00 eV. That puts (+4/+2) 6.93 eV, (+2/+1) 6.44 eV and (+1/0) 6.09 eV below HSE06's conduction-band bottom.", "At a charge of 0, it has 4 Al at 2.10 to 2.18 Å, where O had 4 Al at 1.86 to 1.97 Å. At a charge of +2, it has 1 O at 1.67 Å, where O had 4 Al at 1.86 to 1.97 Å, and lies 0.4 Å off the site, and one O atom has moved 0.7 Å towards the defect's site. At a charge of +4, it has 2 O at 1.57 Å, where O had 4 Al at 1.86 to 1.97 Å, and lies 1.3 Å off the site, and one Al atom has moved 1.2 Å away from the defect's site.", "The defect's own relaxation in DD-RSH-CAM gained 0.11 eV at +4, 0.10 eV at +3, 0.08 eV at +2, 0.04 eV at +1 and 0.02 eV at 0.", "The following capture's numbers are only for information, and aren't settled, since one of its two states isn't counted as stable. At a charge of +2 the defect can capture an electron from the conduction-band bottom, which frees 6.73 eV. The atoms then move, by 4.0 amu^½ Å in mass-weighted distance, and give 3.59 eV to phonons, so the emission peaks at 3.14 eV. Of that relaxation, 0.45 eV is the correction for the cell's size, mostly for the ions' polarisation beyond it. The motion and its forces are only those within the cell. By the forces that set off that motion, the phonons' mean energy is 69 meV, and so the Huang–Rhys factor is 52. That makes the band 1.17 eV wide at half its height in the cold, and 1.26 eV at 300 K. The two states' parabolas cross 0.68 eV up, which is the classical barrier to capture without light. Any error in DD-RSH-CAM's gap passes into these energies. This capture is at the level (+2/+1), 3.32 eV above the valence-band top and 6.73 eV below the conduction-band bottom. That isn't among the levels above, since the state at a charge of +1 misses being stable by 0.16 eV where it comes nearest. In that state, with one unpaired electron and 64% of the atoms' spin on one S, it has 4 Al at 2.12 to 2.29 Å, where O had 4 Al at 1.86 to 1.97 Å."]}, "run_times": {"this_property": ["Our DFT code, r²SCAN DFPT permittivity and Born charges with their ground state (10 atoms, 100 k-points, 100-point k-mesh for the density and further k-points of its own for the field's response): 6 s on 4 vCPUs (AMD EPYC 9R45).", "Our DFT code, RPA@r²SCAN dielectric matrix at one q-point with its ground state (10 atoms, 9 k-points, 763 empty bands, 150 eV screening cutoff): 12 s on 4 vCPUs (Intel Xeon).", "Our DFT code, DD-RSH-CAM single point (10 atoms, 4×4×4 k-mesh): 7 s on 16 vCPUs (AMD EPYC).", "Our DFT code, DD-RSH-CAM's screened stand-in single point with band energies (10 atoms, 4×4×4 k-mesh, bands at 1 k-point): 6 s on 16 vCPUs (AMD EPYC).", "Our DFT code, r²SCAN single point (10 atoms, 100 k-points): 6 s on 4 vCPUs (Intel Xeon).", "Our DFT code, HSE06 single point with band energies (10 atoms, 4×4×4 k-mesh, bands at 1 k-point): 9 s on 16 vCPUs (AMD EPYC).", "Our DFT code, r²SCAN single point with band energies (10 atoms, 6×6×6 k-mesh, bands at 4 k-points): 5 s on 4 vCPUs (Intel Xeon).", "Our DFT code, r²SCAN DFPT Γ-point phonons, permittivity and Born charges with their ground state (10 atoms, 100 k-points, 100-point k-mesh for the density and further k-points of its own for the field's response): 9 s on 16 vCPUs (AMD EPYC).", "pydefect, finite-size charge corrections, 48 runs: 2 to 4 s each on 4 vCPUs, summing to 1.9 min.", "Its runs, timed or not, include those on the perfect crystal, and the semilocal search for the defect's structures."]}}